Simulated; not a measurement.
{"material": "amorphous Ti₅₅Zr₁₈B₁₆Ir₁₁", "family": "amorphous metals", "design": {"base": "Ti", "second": "Zr", "second_percent": 18, "third": "Ir", "third_percent": 11, "fourth": "B", "fourth_percent": 16}, "nominal_atomic_percent": {"B": 16.0, "Ir": 11.0, "Ti": 55.0, "Zr": 18.0}, "method": "One cell of this glass, which learned potentials quenched from the melt and DFT then relaxed. One cell's values scatter about the glass's. So fast a quench leaves more disorder than a real glass has, and the composition may really crystallise or unmix. VASP then calculated the cells in r²SCAN at one k-point, without spin. A cell counts as relaxed if no force is over 0.15 eV/Å. A learned potential proposes how the ions follow a strain, and directions in which it slides are pinned. That can leave one cell's modulus a fifth too high. The moduli are Voigt's averages, an upper bound. Neighbours are counted within the mean of their solid-angle shells (but within 0.4 Å of the sum of their covalent radii for a pair of B or P with B, Si, P or Ge), and their means are over the atoms. The mean bond length averages each kind of bond's median. The formation energy is from the elements' crystals and molecules, whose runs had their own cutoff and k-meshes, with no correction.", "check_against_measurements": {"summary": "Against measurements on amorphous metals, this method's mean error, and its root-mean-square error in a change, were: density 3% high and 9% (31 cases); Young's modulus 9% low and 17% (58 cases, and 2 with no value). Over amorphous materials of all sorts, they were 1% high and 2% for 50 bond lengths, and 1% high and 13% for 53 coordination numbers. No formation energy or thermal conductivity was compared. Magnetisations were compared almost only for alloys rich in Fe, Co and Ni. The spins start parallel, so a dilute alloy can keep a moment here and really be no ferromagnet, as Co₄₅Y₅₅ did, with 0.12 T.", "properties": {"density": {"bar": "missed, with an error in a change of 9%, against a bar of 5.5% and 80% for predicting no change", "least_change_taken_as_resolved": "10%"}, "Young's modulus": {"bar": "missed, with an error in a change of 17% (20% among films), against a bar of 11% and 81% for predicting no change", "least_change_taken_as_resolved": "22%"}}}, "caution": "Some of these results are doubtful; see the notes after them.", "atoms_in_the_cell": {"B": 15, "Ir": 11, "Ti": 54, "Zr": 18}, "density_g_per_cm3": 6.77, "mean_coordination": 12.102, "mean_bond_length_angstrom": 2.848, "formation_energy_ev_per_atom": -0.281, "failures": ["It gave no elastic constants. The learned potential, which proposes the ions' moves, kept sliding into other minima."], "structure_from_the_learned_potential": {"cubic_cell_side_angstrom": 11.733, "positions_angstrom": {"B": [[6.194, 3.027, 7.485], [0.956, 10.899, 1.561], [11.703, 4.178, 9.979], [6.675, 10.795, 4.196], [2.423, 7.371, 8.842], [0.028, 11.324, 8.261], [7.063, 5.765, 1.986], [11.728, 7.819, 2.527], [4.977, 2.264, 6.53], [3.254, 9.16, 11.611], [4.044, 3.8, 10.656], [10.633, 6.783, 1.547], [5.186, 9.05, 7.952], [5.913, 6.976, 5.198], [4.407, 5.403, 11.145]], "Ir": [[3.118, 5.527, 7.828], [11.376, 1.716, 7.249], [2.56, 9.683, 4.924], [4.73, 0.9, 8.176], [6.428, 0.494, 0.496], [10.386, 0.42, 4.788], [8.084, 7.701, 5.695], [3.299, 11.083, 0.954], [2.683, 5.954, 3.068], [9.551, 3.747, 10.745], [7.549, 3.479, 2.698]], "Ti": [[3.768, 3.18, 8.468], [9.403, 7.069, 7.876], [3.801, 7.077, 0.894], [2.509, 3.384, 3.46], [9.618, 11.684, 7.48], [6.141, 2.962, 4.814], [7.78, 8.336, 10.09], [0.943, 11.543, 6.063], [2.774, 2.324, 6.018], [10.585, 9.443, 9.253], [2.188, 5.467, 10.295], [3.768, 10.766, 6.9], [5.643, 4.837, 9.192], [8.466, 1.906, 0.58], [10.292, 4.382, 8.106], [3.614, 10.135, 9.57], [1.511, 8.147, 10.656], [10.735, 0.236, 1.091], [2.029, 0.802, 8.488], [7.307, 0.984, 3.368], [8.06, 9.504, 7.701], [8.483, 2.537, 8.528], [4.977, 4.844, 6.236], [8.427, 7.671, 0.982], [1.459, 9.525, 8.118], [6.124, 10.646, 9.143], [6.387, 7.158, 7.672], [10.724, 5.774, 5.726], [3.21, 4.101, 0.979], [6.651, 7.992, 3.09], [0.978, 7.64, 4.549], [9.132, 5.017, 1.335], [6.294, 6.594, 0.008], [9.799, 7.811, 3.561], [5.146, 5.179, 3.158], [4.937, 10.537, 2.857], [1.07, 3.641, 7.974], [2.082, 9.034, 1.959], [0.318, 2.813, 5.037], [4.834, 0.564, 4.838], [4.453, 7.595, 9.881], [8.096, 5.494, 9.83], [0.506, 6.683, 7.871], [1.839, 2.822, 10.5], [1.832, 5.133, 5.542], [4.1, 7.814, 3.873], [1.138, 6.551, 1.071], [6.469, 1.879, 9.752], [5.862, 9.349, 5.672], [8.659, 10.228, 4.955], [11.504, 5.368, 3.329], [4.675, 1.821, 2.338], [7.711, 4.812, 7.149], [11.437, 10.185, 3.455]], "Zr": [[4.107, 1.283, 11.026], [2.15, 0.233, 3.543], [9.131, 2.748, 5.647], [0.052, 3.991, 0.705], [10.901, 9.141, 0.677], [5.702, 9.54, 0.255], [8.253, 10.442, 2.037], [1.122, 10.979, 10.811], [10.223, 2.469, 2.873], [6.168, 3.807, 0.376], [10.713, 6.476, 10.634], [10.85, 9.088, 6.316], [1.567, 1.59, 1.222], [6.993, 0.585, 6.54], [11.014, 1.62, 9.94], [3.532, 7.813, 6.731], [8.644, 11.158, 10.629], [7.936, 5.494, 4.285]]}}, "structure_relaxed_by_dft": {"cubic_cell_side_angstrom": 11.684, "positions_angstrom": {"B": [[6.042, 2.971, 7.55], [0.943, 10.836, 1.493], [0.036, 4.199, 9.927], [6.517, 10.968, 4.357], [2.363, 7.276, 8.791], [0.023, 11.202, 8.198], [6.99, 5.764, 1.99], [0.048, 7.797, 2.559], [4.923, 2.316, 6.45], [3.231, 8.937, 11.589], [4.076, 3.78, 10.589], [10.692, 6.788, 1.548], [5.312, 9.03, 8.007], [5.835, 6.911, 5.154], [4.393, 5.423, 11.074]], "Ir": [[3.003, 5.436, 7.719], [11.358, 1.653, 7.234], [2.635, 9.648, 4.859], [4.707, 0.922, 8.133], [6.467, 0.468, 0.501], [10.31, 0.389, 4.727], [7.995, 7.723, 5.614], [3.255, 10.934, 0.946], [2.417, 5.843, 2.959], [9.599, 3.707, 10.776], [7.554, 3.489, 2.663]], "Ti": [[3.755, 3.17, 8.428], [9.274, 6.98, 7.744], [4.092, 7.024, 1.108], [2.56, 3.316, 3.423], [9.536, 11.616, 7.498], [6.041, 2.949, 4.662], [7.646, 8.389, 10.002], [0.966, 11.462, 5.994], [2.735, 2.388, 5.981], [10.538, 9.315, 9.207], [2.184, 5.405, 10.218], [3.782, 10.679, 6.891], [5.562, 4.917, 9.125], [8.426, 1.913, 0.598], [10.252, 4.35, 8.061], [3.573, 10.051, 9.555], [1.401, 8.169, 10.484], [10.666, 0.187, 1.126], [2.062, 0.728, 8.381], [7.506, 1.018, 3.389], [8.056, 9.461, 7.726], [8.528, 2.393, 8.493], [4.921, 4.821, 6.212], [8.477, 7.668, 0.96], [1.478, 9.45, 8.006], [6.093, 10.793, 9.159], [6.444, 7.082, 7.612], [10.678, 5.779, 5.707], [3.204, 4.078, 0.962], [6.532, 7.854, 3.022], [0.897, 7.713, 4.701], [9.132, 5.034, 1.317], [6.386, 6.587, 11.588], [9.761, 7.799, 3.604], [5.085, 5.205, 3.213], [4.868, 10.396, 2.915], [1.037, 3.663, 7.854], [2.08, 9.015, 2.079], [0.303, 2.866, 5.057], [4.664, 0.601, 4.87], [4.359, 7.523, 9.909], [8.103, 5.31, 9.802], [0.422, 6.682, 7.812], [1.84, 2.757, 10.383], [1.857, 5.153, 5.457], [3.999, 7.708, 3.936], [1.284, 6.744, 0.916], [6.449, 2.119, 9.807], [5.83, 9.268, 5.62], [8.52, 10.255, 4.936], [11.5, 5.447, 3.329], [4.752, 1.669, 2.304], [7.641, 4.611, 7.154], [11.349, 10.137, 3.47]], "Zr": [[4.139, 1.191, 10.957], [2.072, 0.255, 3.466], [9.1, 2.716, 5.562], [0.252, 4.122, 0.765], [10.844, 9.117, 0.701], [5.676, 9.497, 0.245], [8.172, 10.351, 2.037], [1.06, 10.921, 10.682], [10.254, 2.462, 2.838], [6.101, 3.852, 0.428], [10.67, 6.437, 10.644], [10.711, 9.099, 6.309], [1.577, 1.543, 1.121], [6.947, 0.725, 6.498], [10.977, 1.56, 9.902], [3.607, 7.775, 6.815], [8.609, 11.166, 10.588], [7.924, 5.45, 4.284]]}}, "notes_on_the_results": {"known_limit": "This method's moduli of metallic glasses are probably too high for r²SCAN, because DFT's stresses are taken along the ions' moves that a learned potential proposes. "}, "run_times": ["melt and quench on the learned potential PET-MAD-S 1.6 (with VASP's single points, to correct its pressure), 6 runs (98 to 102 atoms): 6,505 to 11,005 s each on 4 vCPUs (AMD EPYC).", "r²SCAN relaxation in VASP, 6 runs (98 to 102 atoms): 1,705 to 3,300 s each on 16 vCPUs (AMD EPYC, Intel Xeon).", "r²SCAN elastic constants in VASP, 5 runs (98 to 102 atoms): 1,911 to 4,795 s each on 16 vCPUs (AMD EPYC, Intel Xeon).", "r²SCAN elastic constants in VASP, with no result: 546 s on 16 vCPUs (Intel Xeon)."]}